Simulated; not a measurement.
{"formula": "Rb2HgPdCl6", "space_group": "I4/mmm", "property": "refractive index and optical absorption", "method": {"name": "r²SCAN+rVV10 by independent particles, moved to HSE06's gap, without excitons, local fields, phonons or spin–orbit coupling", "program": "dft", "known_error": "In our tests on 54 crystals with direct gaps over 1.2 eV, it missed the refractive index measured below the gap by 3% on average, while Abbe numbers were about a quarter too high, and absorption near the edge was often only half the measured."}, "notes": ["If p, d or f levels of Hg form a band edge, spin–orbit coupling mixes them, which can shrink the spread between polarisations.", "The onsets share the error of HSE06's gap. We have no test on such crystals, and in our tests on nine compounds of Pd, Pt or Ir without moments, none an oxide, fluoride or chloride, HSE06 missed the measured gap by 0.3 eV on average, either way.", "Coordinates of k are in the reciprocal axes of the conventional cell."], "caution": "The crystal's structure or ground state is in some doubt; see the notes after the results.", "values": {"refractive_index_at_long_wavelengths": 2.17, "electronic_permittivity": 4.72, "refractive_index_at_589_nm": 2.91, "refractive_index_at_589_nm_by_polarisation": {"across c": 2.43, "along c": 3.69}, "birefringence_at_long_wavelengths": 0.249, "birefringence_at_589_nm": 1.259, "abbe_number": null, "onset_of_direct_absorption_at_1_per_μm_eV": 2.16, "onset_above_band_gap_eV": 0.3, "onset_of_direct_absorption_at_10_per_μm_eV": 2.19, "direct_absorption_at_589_nm_per_μm": 0, "efficiency_of_an_ideal_solar_cell_0.5_μm_thick_by_direct_absorption_percent": 16.1}, "structure": {"cell": {"a": 7.3, "c": 10.451}, "sites": [["Rb", "4d", 0, 0.5, 0.25], ["Hg", "2a", 0, 0, 0], ["Pd", "2b", 0, 0, 0.5], ["Cl", "4e", 0, 0, 0.2266], ["Cl", "8h", 0.2752, 0.2752, 0]], "relaxed_in": "r²SCAN+rVV10", "starting_structure": "a calculated one, made by putting other elements into a structure from the Materials Project or the Crystallography Open Database and relaxing it with the learned potential PET-OMat"}, "ground_state": {"method": "r²SCAN+rVV10", "program": "dft", "energy_above_hull_meV_per_atom": 21, "magnetic_order": "none"}, "notes_on_the_results": {"notes": ["Every transition is moved up by 1.07 eV, which makes the least direct gap 2.16 eV, as in HSE06. The band gap in HSE06 is 1.86 eV, and without phonons nothing is absorbed between the two.", "The transition across r²SCAN+rVV10's least direct gap, at the zone-boundary point k = (0.5, 0.5, 0.5), is allowed: its Kane energy 2|p|²/m is 2.15 eV, as a mean over polarisations (0.00 across c and 6.5 along c).", "Some polarisation reaches 1 per μm at 2.16 eV, and at 2.37 eV all of them do, a spread of 0.20 eV. By axis, it is first reached at 2.37 eV across c and 2.16 eV along c.", "Up to 9 eV, the mean ε₂, smoothed by 0.1 eV, has peaks of 6.3 at 2.5 eV, 5.6 at 4.1 eV, 2.8 at 5.3 eV and 0.95 at 6.4 eV.", "The mean index doesn't rise from 656 nm to 486, where it is 2.54 and 2.43, so it has no Abbe number.", "Sunlight (AM1.5G) offers 18.0 mA/cm² above the band gap of 1.86 eV, of which a film 500 nm thick on a mirror, with no reflection at its front, absorbs 11.3 by direct transitions. With only the radiative loss of a perfect absorber with that gap, a film's efficiency would be 16.1%. With so indirect a gap a real film also absorbs with a phonon's help, as silicon does, and could be far more efficient.", "The remaining notes are on the crystal's structure and ground state.", "In our tests on compounds of Rh, Ir, Pd, Pt or Au with oxygen or a halogen, so narrow a gap in r²SCAN+rVV10 was typically 45 to 65% narrower than HSE06's, which may itself be too wide."]}, "run_times": {"this_property": ["HSE06 single point with band energies (10 atoms, 75 k-points, bands at 6 k-points): 15 s on 16 vCPUs (AMD EPYC).", "r²SCAN+rVV10 single point with independent-particle optics (10 atoms, 75 k-points, 104 bands, k·p interpolation between the k-points): 34 s on 4 vCPUs (AMD EPYC).", "r²SCAN+rVV10 single point with independent-particle optics (10 atoms, 75 k-points, 1 k-point for the optics, 21 empty bands): 13 s on 4 vCPUs (AMD EPYC).", "Together these used 7.1 vCPU-minutes."]}}